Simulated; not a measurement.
{"formula": "SrNi2Ga5", "space_group": "Immm", "property": "electric field gradients and quadrupole couplings", "method": {"name": "r²SCAN", "program": "our DFT code", "known_error": "In our tests on 74 crystals, 83 quadrupole couplings of various elements lay typically 10% from the measured ones, and within 25% four times in five, though small ones can be far off."}, "notes": ["The gradients are for atoms at rest. Vzz is the tensor's principal value of largest size. A coupling is the size of eQVzz/h, for the isotope's tabulated quadrupole moment Q (Stone, IAEA, INDC(NDS)-0833, 2021). A site's number counts its element's sites in the structure's order.", "The gradient at Ni is less sure than the known error says. In our repeats of gradients over 0.3 × 10²¹ V/m² that passed our other checks, our DFT code's and VASP's sizes differed by over a quarter at 17 of 48 sites of Ni and 12 of 44 of Ir, against 4% of all others."], "caution": "Some of these results are doubtful; see the notes after them.", "structure": {"cell": {"a": 4.004, "b": 6.945, "c": 9.871}, "sites": [["Sr", "2a", 0, 0, 0], ["Ni", "4j", 0.5, 0, 0.2699], ["Ga", "2d", 0.5, 0, 0.5], ["Ga", "8l", 0, 0.1918, 0.3387]], "relaxed_in": "r²SCAN", "starting_structure": "a calculated one, made by putting other elements into a structure from the Materials Project or the Crystallography Open Database and relaxing it with the learned potential PET-OMat"}, "values": {"sites": {"Sr": {"Vzz_1e21_V_per_m2": 4.57, "asymmetry": 0.02, "isotope": "87Sr", "quadrupole_coupling_size_MHz": 33.7, "highest_NQR_line_MHz": 5.62}, "Ni": {"Vzz_1e21_V_per_m2": -0.53, "asymmetry": 0.24, "isotope": "61Ni", "quadrupole_coupling_size_MHz": 2.07, "highest_NQR_line_MHz": 1.04}, "Ga1": {"Vzz_1e21_V_per_m2": -14.5, "asymmetry": 0.07, "Vzz_axis": "along c (towards a neighbouring Ni)", "isotope": "69Ga", "quadrupole_coupling_size_MHz": 59.8, "highest_NQR_line_MHz": 29.9}, "Ga2": {"Vzz_1e21_V_per_m2": 6.42, "asymmetry": 0.82, "Vzz_axis": "along c", "isotope": "69Ga", "quadrupole_coupling_size_MHz": 26.6, "highest_NQR_line_MHz": 14.7}}}, "ground_state": {"method": "r²SCAN", "program": "our DFT code", "energy_above_hull_meV_per_atom": 29, "magnetic_order": "none"}, "notes_on_the_results": {"notes": ["By Löwdin's projections, Ga1's p orbital along the axis of Vzz holds 0.84 electrons, and the two across it 0.62 each on average; Ga2's p orbital along the axis of Vzz holds 0.67 electrons, and the two across it 0.77 each on average. These counts move charge from anions to cations, so they compare only between sites with like neighbours, and to about 0.03 electron. In our tests such counts followed large changes of a gradient, but not always those of about 10%.", "At Sr and Ni, a coarser mesh of k-points may change the gradient by up to a quarter, or by 0.04 × 10²¹ V/m² where it is small.", "Where the asymmetry is near 1, Vzz's sign and axis say little."]}, "run_times": {"this_property": ["Our DFT code, r²SCAN single point with electric field gradients, 2 runs (8 atoms): 16 s (1,536 k-points) and 24 s (2,880 k-points) on 16 vCPUs (AMD EPYC).", "Our DFT code, r²SCAN single point (8 atoms, 640 k-points): 34 s on 4 vCPUs (AMD EPYC).", "Together these used 13 vCPU-minutes."]}}